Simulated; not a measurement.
{"formula": "Rb2NaTiOF5", "space_group": "I4mm", "property": "orbital make-up of the electronic states", "method": {"name": "r²SCAN, with Löwdin's projections of the states", "program": "our DFT code", "known_error": "In our tests on 61 crystals, our DFT code and VASP agreed within 0.05 eV on a centre and 1 point on a share nine times in ten, but another choice of orbitals often changes a share by 10 to 60% of itself, and typically moves a centre by 0.1 eV, or by 0.3 for an early metal's d and 0.7 for a metal's p."}, "notes": ["Our DFT code projects the states on free atoms' orbitals, made orthogonal by Löwdin's method, and our own script averages over energy, so counts and shares are approximate.", "A shell's centre is the mean energy of the middle 80% of its filled states, over all its element's atoms, and its marks are the means around their 10% and 90% points. Its count includes its share of the bonds, so a formally empty shell has one too.", "What a shell has below the lowest energy that is counted, as in the 2s bands of N, O and F, is left out, so its count can be short.", "Energies are from the valence-band top, and states are counted down to −12 eV, or −17 for Rb 4p. A shell may have gaps between its marks, so its centre is a mean and needn't be a level. Weight in a distant band can pull a mark far out, and the centre too.", "The shares of the highest filled and the lowest empty state are means over any states that are degenerate with them. Those within 0.3 eV can differ, since a flatter band nearby can outweigh that state.", "The rest of the states lies in shells that aren't named, such as most elements' outer s, or in no orbital, as between the atoms. Most metals' empty p shells aren't projected on, so their neighbours' counts and shares take in part of that weight.", "These states are calculated without spin–orbit coupling, which would split Rb 4p.", "The remaining notes are on the crystal's structure and ground state.", "In a wide-gap oxide of Ti, V, Nb, Ta, Mo or W, the gap in r²SCAN is typically 0 to 15% below the measured edge of absorption, by our tests."], "values": {"filled_shells": {"Rb 4p": {"electrons_per_atom": 6.0, "centre_eV": -7.7, "lower_mark_eV": -7.9, "upper_mark_eV": -7.4}, "Ti 3d": {"electrons_per_atom": 1.9, "centre_eV": -2.44, "lower_mark_eV": -3.8, "upper_mark_eV": -0.2}, "O 2p": {"electrons_per_atom": 4.8, "centre_eV": -0.38, "lower_mark_eV": -2.0, "upper_mark_eV": -0.1}, "F 2p": {"electrons_per_atom": 5.7, "centre_eV": -2.41, "lower_mark_eV": -3.6, "upper_mark_eV": -1.0}}, "shares_within_0.3_eV_of_the_valence_band_top_percent": {"O 2p": 72, "F 2p": 16, "Ti 3d": 10, "the rest": 2}, "shares_within_0.3_eV_of_the_conduction_band_bottom_percent": {"Ti 3d": 86, "F 2p": 11, "the rest": 2}, "shares_of_the_highest_filled_state_percent": {"O 2p": 72, "F 2p": 16, "Ti 3d": 11, "the rest": 2}, "shares_of_the_lowest_empty_state_percent": {"Ti 3d": 86, "F 2p": 11, "the rest": 3}}, "structure": {"cell": {"a": 5.98, "c": 8.484}, "sites": [["Rb", "4b", 0, 0.5, 0], ["Na", "2a", 0, 0, 0.247], ["Ti", "2a", 0, 0, 0.7659], ["O", "2a", 0, 0, 0.9657], ["F", "2a", 0, 0, 0.5166], ["F", "8c", 0.2284, 0.2284, 0.7417]], "relaxed_in": "r²SCAN", "starting_structure": "a calculated one from the Open Quantum Materials Database"}, "ground_state": {"method": "r²SCAN", "program": "our DFT code", "energy_above_hull_meV_per_atom": 0, "magnetic_order": "none"}, "notes_on_the_results": {"notes": ["The highest energy at which Rb 4p holds most of the states is −7.45 eV, and the next band begins 3.45 eV above that."]}, "run_times": {"this_property": ["Our DFT code, r²SCAN single point with density of states (10 atoms, 6×6×6 k-mesh, 13×13×13 k-mesh for the density of states): 48 s on 16 vCPUs (Intel Xeon)."]}}